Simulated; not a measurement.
{"formula": "DyMgPd", "space_group": "P-62m", "property": "Bader charges", "method": {"name": "r²SCAN, with Bader's analysis of the density", "program": "our DFT code", "known_error": "In our tests on ten compounds of lanthanides with 4f in the core, our DFT code's charge on the lanthanide was 0.03 to 0.08 e higher than VASP's, and no other element's differed by more."}, "notes": ["Sites are numbered by element in the order of the structure's list, and are given only where an element's atoms differ by 0.05 e or more.", "A Bader charge is not an oxidation state: in a salt it's usually smaller, and in an alloy it also counts how the atoms share the space.", "Our own script averages the atoms' charges, and gives any maximum of the density on a bond between two like atoms of a non-metal or metalloid to those atoms.", "Electrons between the atoms, as in an electride, count as an atom's unless the density has a maximum there.", "The remaining notes are on the crystal's structure and ground state.", "Dy is calculated as trivalent, with its 4f electrons held in the core, so their moment and levels are left out. Its PAW file is pslibrary's, regenerated with an added f projector that was set by agreement with VASP."], "values": {"mean_charges_e": {"Dy": 1.43, "Mg": 1.35, "Pd": -2.78}, "charges_of_unlike_sites_e": {"Pd1": -3.24, "Pd2": -2.55}, "mean_basin_volumes_Å3": {"Dy": 18.9, "Mg": 7.9, "Pd": 37.4}}, "structure": {"cell": {"a": 7.433, "c": 4.024}, "sites": [["Dy", "3f", 0.413, 0, 0], ["Mg", "3g", 0.7565, 0, 0.5], ["Pd", "1a", 0, 0, 0], ["Pd", "2d", "1/3", "2/3", 0.5]], "relaxed_in": "r²SCAN", "starting_structure": "a calculated one from the Materials Project"}, "ground_state": {"method": "r²SCAN", "program": "our DFT code", "energy_above_hull_meV_per_atom": 0, "magnetic_order_without_4f_moments": "none"}, "run_times": {"this_property": ["Our DFT code, r²SCAN single point with Bader charges (9 atoms, 637 k-points): 40 s on 4 vCPUs (AMD EPYC)."]}}